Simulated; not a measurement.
{"formula": "C24H48N2O2", "space_group": "P-1", "property": "band gap", "method": {"name": "HSE06, without phonons or spin–orbit coupling, but for the values that name the coupling", "program": "dft", "known_error": "In our tests on crystals of molecules or rare-gas atoms, HSE06's gap was 2 to 4.6 eV narrower than our G₀W₀'s and 3.8 narrower than one measured band gap, though 0.3 above one edge of absorption."}, "notes": ["Coordinates of k are in the reciprocal axes of the conventional cell."], "structure": {"cell": {"a": 5.094, "b": 10.122, "c": 11.069, "alpha": 84.75, "beta": 79.75, "gamma": 80.05}, "sites": [["C", "2i", 0.0159, 0.4105, 0.1563], ["C", "2i", 0.0161, 0.1817, 0.2664], ["C", "2i", 0.0494, 0.6668, 0.72], ["C", "2i", 0.3122, 0.3701, 0.1011], ["C", "2i", 0.3102, 0.1383, 0.2086], ["C", "2i", 0.3493, 0.3495, 0.5907], ["C", "2i", 0.3794, 0.2191, 0.0873], ["C", "2i", 0.3734, 0.8963, 0.288], ["C", "2i", 0.3653, 0.211, 0.5438], ["C", "2i", 0.3868, 0.7562, 0.2438], ["C", "2i", 0.3867, 0.1009, 0.647], ["C", "2i", 0.4066, 0.6471, 0.348], ["H", "2i", 0.0291, 0.8725, 0.644], ["H", "2i", 0.032, 0.4809, 0.8338], ["H", "2i", 0.0688, 0.3618, 0.3446], ["H", "2i", 0.1128, 0.8472, 0.793], ["H", "2i", 0.1102, 0.6131, 0.907], ["H", "2i", 0.1219, 0.9719, 0.1007], ["H", "2i", 0.164, 0.3717, 0.6579], ["H", "2i", 0.1855, 0.9194, 0.3538], ["H", "2i", 0.2622, 0.6392, 0.6795], ["H", "2i", 0.1902, 0.2063, 0.5005], ["H", "2i", 0.2026, 0.1147, 0.7162], ["H", "2i", 0.2121, 0.7537, 0.1994], ["H", "2i", 0.2228, 0.6622, 0.4173], ["H", "2i", 0.2612, 0.1918, 0.0225], ["H", "2i", 0.3593, 0.4233, 0.0115], ["H", "2i", 0.3367, 0.4272, 0.5156], ["H", "2i", 0.4007, 0.0026, 0.611], ["H", "2i", 0.4164, 0.5487, 0.3124], ["H", "2i", 0.44, 0.1585, 0.2722], ["H", "2i", 0.4394, 0.4, 0.1607], ["H", "2i", 0.4337, 0.2631, 0.8274], ["H", "2i", 0.4068, 0.8105, 0.9507], ["H", "2i", 0.4566, 0.8068, 0.5283], ["H", "2i", 0.4538, 0.0217, 0.8735], ["O", "2i", 0.0282, 0.0427, 0.9439], ["N", "2i", 0.3617, 0.9951, 0.1819]], "relaxed_in": "r²SCAN+rVV10", "starting_structure": "a measured one from the Crystallography Open Database"}, "values": {"band_gap_eV": 5.99, "gap_type": "indirect, but nearly direct", "valence_top_at": "zone-boundary point k = (0, 0.5, 0.5)", "conduction_bottom_at": "Γ", "least_direct_gap_eV": 6.01, "least_direct_gap_at": "Γ", "band_gap_with_spin_orbit_eV": 5.99}, "ground_state": {"method": "r²SCAN+rVV10", "program": "dft", "energy_above_hull_meV_per_atom": 99, "band_gap_eV": 4.53, "magnetic_order": "none"}, "notes_on_the_results": {"notes": ["Spin–orbit coupling doesn't change the gap in r²SCAN on this structure, and so is taken not to change HSE06's.", "The remaining notes are on the crystal's structure and ground state.", "Its volume ends 6% smaller than in the measured structure from which it began. The calculation leaves out thermal and zero-point expansion."]}, "run_times": {"this_property": ["HSE06 single point with band energies (76 atoms, 12 k-points, bands at 6 k-points): 29 s on 16 vCPUs (AMD EPYC).", "r²SCAN single point, 2 runs (76 atoms): 9 s (20 k-points) and 19 s (84 k-points) on 16 vCPUs (AMD EPYC).", "r²SCAN single point with band energies, 2 runs (76 atoms, 20 k-points): 19 s (bands at 61 k-points) and 24 s (bands at 75 k-points) on 16 vCPUs (AMD EPYC).", "r²SCAN+SOC single point with band energies (76 atoms, 20 k-points, with a search for the band edges over many further k-points): 29 s on 16 vCPUs (AMD EPYC).", "Together these used 34 vCPU-minutes.", "Of these, the runs added for a study of the band edges with spin–orbit coupling (methods run: r²SCAN, r²SCAN+SOC) used 27 vCPU-minutes.", "A calculation may also rest on runs that weren't added for it."]}}